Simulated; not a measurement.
{"formula": "LiInSe2", "space_group": "R-3m", "property": "electric field gradients and quadrupole couplings", "method": {"name": "r²SCAN", "program": "dft", "known_error": "In our tests on 74 crystals, 83 quadrupole couplings of various elements lay typically 10% from the measured ones, and within 25% four times in five, though small ones can be far off."}, "notes": ["The gradients are for atoms at rest. Vzz is the tensor's principal value of largest size. A coupling is the size of eQVzz/h, for the isotope's tabulated quadrupole moment Q (Stone, IAEA, INDC(NDS)-0833, 2021).", "Spin–orbit coupling is left out, which can move the gradients at and beside In. In our tests it moved some heavy elements' by next to nothing, and Bi's in Bi₂Se₃ by over half.", "The remaining notes are on the crystal's structure and ground state.", "A real form can lie above another if it is made at high pressure or temperature. DFT can also misrank two forms, as r²SCAN puts rutile above anatase, and hcp Co above bcc.", "The gap in r²SCAN is typically 20 to 30% too narrow, by our tests."], "caution": "The crystal's structure or ground state is in some doubt; see the notes after the results.", "structure": {"cell": {"a": 3.927, "c": 19.51}, "sites": [["Li", "3a", 0, 0, 0], ["In", "3b", 0, 0, 0.5], ["Se", "6c", 0, 0, 0.2477]], "relaxed_in": "r²SCAN", "starting_structure": "a calculated one from the Materials Project"}, "values": {"sites": {"Li": {"Vzz_1e21_V_per_m2": 0.01, "asymmetry": 0.0, "isotope": "7Li", "quadrupole_coupling_size_MHz": 0.01, "highest_NQR_line_MHz": 0.005}, "In": {"Vzz_1e21_V_per_m2": 0.21, "asymmetry": 0.0, "Vzz_axis": "along c", "isotope": "115In", "quadrupole_coupling_size_MHz": 3.9, "highest_NQR_line_MHz": 0.649}, "Se": {"Vzz_1e21_V_per_m2": -3.09, "asymmetry": 0.0}}}, "ground_state": {"method": "r²SCAN", "program": "dft", "energy_above_hull_meV_per_atom": 65, "magnetic_order": "none"}, "notes_on_the_results": {"notes": ["By Löwdin's projections, In's p orbital along the axis of Vzz holds 0.55 electrons, and the two across it 0.52 each on average. These counts move charge from anions to cations, so they compare only between sites with like neighbours, and to about 0.03 electron. In our tests an imbalance of under 0.2 electron followed the gradient poorly.", "The remaining notes are on the crystal's structure and ground state.", "The crystal lies 65 meV per atom above another structure of this formula, one from the Materials Project in space group I-42d."]}, "run_times": {"this_property": ["r²SCAN single point with electric field gradients (4 atoms, 500 k-points): 4 s on 4 vCPUs (AMD EPYC).", "r²SCAN single point (4 atoms, 500 k-points): 7 s on 4 vCPUs (AMD EPYC).", "Together these used 44 vCPU-seconds."]}}